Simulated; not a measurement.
{"formula": "La8Rh3IrAu4", "space_group": "R-3m", "property": "plasma frequency and Fermi velocity", "method": {"name": "r²SCAN", "program": "The DFT code and BoltzTraP2 26.3.1", "known_error": "In our tests on 28 metals, its plasma frequencies missed the measured ones by 13% in the median and were mostly too high, most of all in the magnets Fe and FeSn, at 1.7 and 2.6 times the measured."}, "notes": ["BoltzTraP2 interpolated the bands from 3009 irreducible k-points. The sums over the Fermi surface are at 300 K, without spin–orbit coupling. The plasma frequency is Drude's, unscreened. All electrons are taken to have one mean free path λ, which isn't calculated. Correlations that make electrons heavier are left out."], "values": {"plasma_frequency_eV": 3.34, "rms_fermi_velocity_1e5_m_per_s": 5.06, "resistivity_times_mean_free_path_1e-16_ohm_m2": 24.0, "lowest_plasma_frequency_eV": 3.16, "highest_plasma_frequency_eV": 3.69, "resistivity_times_mean_free_path_along_best_axis_1e-16_ohm_m2": 19.5, "resistivity_times_mean_free_path_along_worst_axis_1e-16_ohm_m2": 27.3}, "structure": {"cell": {"a": 8.424, "c": 21.677}, "sites": [["La", "6c", 0, 0, 0.2397], ["La", "18h", 0.1661, 0.8339, 0.573], ["Rh", "9d", 0.5, 0, 0.5], ["Ir", "3b", 0, 0, 0.5], ["Au", "3a", 0, 0, 0], ["Au", "9e", 0.5, 0, 0]], "relaxed_in": "r²SCAN", "starting_structure": "a calculated one from the Alexandria database"}, "ground_state": {"method": "r²SCAN", "program": "dft", "energy_above_hull_meV_per_atom": 39, "magnetic_order": "none"}, "notes_on_the_results": {"notes": ["The plasma frequency is 3.16 eV in the ab plane and 3.69 along c, with a root mean square of 3.34. On their own k-mesh, these sums have 0.46 states per eV and atom at the Fermi level.", "The resistivity times λ is 27.3 × 10⁻¹⁶ Ω m² in the ab plane and 19.5 along c, with a harmonic mean of 24.0."]}, "run_times": {"this_property": ["r²SCAN single point with band energies, 16 runs (16 atoms, 5×5×5 k-mesh): from 23 s (bands at 65 k-points) to 2.7 min (bands at 602 k-points) on 16 vCPUs (Intel Xeon), summing to 25 min.", "BoltzTraP2, band interpolation and Boltzmann transport, 6 runs (16 atoms, 8 bands): from 5 s (32 irreducible k-points) to 76 s (3,009 irreducible k-points) on 4 vCPUs (AMD EPYC), summing to 1.9 min.", "Together these used 6.8 vCPU-hours."]}}